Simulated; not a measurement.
{"material": "ZrO2 with Mo on 12.5% of the cation sites and compensating vacancies on 6.25% of the cation sites, stress-free", "series": ["Fluorite oxides with 4 Mo on cation sites and 2 cation vacancies, in a cell of 32 formula units, stress-free: the host changes", "ZrO2 with 2n Mo on cation sites and n cation vacancies, in a cell of 32 formula units, stress-free: the number n changes"], "method": "Plane-wave PAW DFT in our DFT code, with static nuclei, in a neutral periodic cell of 32 formula units, Zr26Mo4O64. Structures were searched with the learned potential PET-MAD, which also proposed the steps, and relaxed on r²SCAN+rVV10's forces at the k-point (¼, ¼, ¼). Values in r²SCAN, PBEsol and LDA are each relaxed again in that functional, on its own lattice, and HSE06's are single points on the r²SCAN+rVV10 structures. Energies, gaps and charges are taken on four k-points that include Γ, after a search for lower electronic states, which also tries spin in the main method, and in the others if the gap is narrow. A gap is between the last filled and the first empty level there, a defect's included. The smooth cutoff is centred at 570 eV, or 510 eV in HSE06. The cell's edges are free and its angles held. The polar phase's long axis is a, its polar and spacer layers alternate along b, and its polar axis is c. Space groups are those of the pure oxides. The starting state was tested for a plateau by relaxing its atoms further, towards 0.001 eV/Å, and then its cell if they moved, and any fall of over 0.5 meV per formula unit was kept. The reversed states and any minimum on a route weren't tested so. The cations are in one fixed quasi-random arrangement. Coordinations are Hoppe's effective ones, with their weighted bond lengths. The dopants' and vacancies' sites aren't searched again in the reversed state, so it can differ in energy. Uniform reversal is a climbing elastic band on which the rows of anions along c are held in step, as is the ions' net shift along a and b. The atoms are otherwise free. A barrier is its top over the starting state. That top wasn't tested for a second unstable direction, so a lower way may lie beside it. The polarisation is half the charge that a reversal moves along c, by Berry phases. Those phases, and the images' and the reversed state's energies, are at (¼, ¼, ¼). The steepest slope is the field along c at which the band's own path would run downhill throughout. Nothing is relaxed in a field, so it only estimates the intrinsic coercive field. Real films switch by nuclei and moving walls, at lower fields. The free path holds no atoms, and its barrier depends on the cell's size. It was searched with PET-MAD, on which its way between the saddles rests. The other methods have only the saddle that is highest in the main one.", "known_errors": ["The checks against measurements give mean differences, for r²SCAN+rVV10 unless another method is named. Our marks were set beforehand. A value's is in brackets, and changes between compositions or stresses have to be within 50% of their size, with 80% going the right way.", "The polarisation by the tetragonal route, against spontaneous ones inferred from Y-doped HfO2 films: 12% off on 3 values (mark 20%). This met our marks.", "That polarisation, against √3 times the remanent one of (111) HfO2 films with Ce, Y or Zr: 2.1 times as large on 5 values (mark 20%); the changes are 46% off; 2 of 2 go the right way. This missed our marks. A remanent value counts only the part of a film that is polar and switches.", "The steepest slope of a uniform reversal's energy against its polarisation, on the route where it's least, against the coercive fields along c of (111) HfO2 films with Ce, Y or Zr: 7.7 times as large on 5 values (mark 50%). This missed our marks. Films switch by nuclei and moving walls.", "Barriers have no measured values. Other dopants weren't checked, nor the effects of vacancies or strain.", "VASP's r²SCAN+rVV10 differs by 4% on 22 barriers (of 74 meV per formula unit on average).", "In undoped crystals, on 24 barriers (of 106 meV per formula unit on average), the differences from the RPA are 5% for r²SCAN+rVV10, 7% for r²SCAN, 5% for PBEsol, 9% for LDA and 12% for HSE06.", "The free path is searched twice, the second time harder, and the lower sound one is kept. ", "Our DFT code warns that the Berry phases' mesh is coarse, but 2×2×4 k-points changed 15 polarisations by 0.3% at most.", "Another quasi-random arrangement of the dopants changed 48 uniform barriers by 11% on average, and 37 meV per formula unit at most."], "doubts": ["Some of these results are doubtful; see the notes after them."], "starting_state": {"r²SCAN+rVV10": {"a_b_c_A": [5.306, 5.038, 5.091], "volume_per_cation_site_A3": 34.02, "by_element": {"Mo": {"coordination": 4.6, "bond_A": 1.858, "bader_charge_e": 2.82}, "Zr": {"coordination": 6.4, "bond_A": 2.13, "bader_charge_e": 2.69}, "O": {"coordination": 2.8, "bond_A": 2.072, "bader_charge_e": -1.27}}, "mean_anion_shifts_from_fluorite_A": {"tetragonal_along_a": 0.384, "polar_along_c": 0.217, "antipolar_along_c": 0.275}}, "gap_eV": {"r²SCAN+rVV10": 2.61, "HSE06": 3.63}}, "uniform_reversal": {"by the tetragonal structure": {"motion": "The threefold oxygens go back through their fluorite sites, and the same layers end polar.", "barrier_meV_per_formula_unit": {"r²SCAN+rVV10": 95.3, "r²SCAN": 92.5, "PBEsol": 88.4, "HSE06": 96.2}, "polarisation_uC_per_cm2": {"r²SCAN+rVV10": 41.2, "r²SCAN": 38.4, "PBEsol": 41.4, "LDA": 54.9}, "steepest_slope_as_a_field_there_and_back_MV_per_cm": {"LDA": [33.1, 27.9]}, "reversed_state's_energy_meV_per_formula_unit": {"r²SCAN+rVV10": 56.5, "r²SCAN": 53.9, "PBEsol": 48.7, "LDA": 35.0}, "no_field": "In r²SCAN+rVV10, r²SCAN and PBEsol the band takes another way, or is too irregular for one.", "r²SCAN+rVV10": {"tetragonal_minimum": "a distorted one, in which only 58% of the Hf and Zr that could have eight bonds keep them", "anions'_mean_travel_against_the_cations_A": 0.443, "effective_charge_of_an_anion_over_that_travel_e": -1.98, "images": {"charge_switched_uC_per_cm2": [0.0, 6.5, 13.1, 22.4, 33.3, 38.8, 43.4, 44.9, 47.2, 52.7, 55.2, 57.0, 57.3, 61.2, 67.9, 75.4, 81.2, 82.4], "energy_meV_per_formula_unit": [0.0, 4.9, 14.6, 23.3, 24.3, 14.7, 7.0, 15.3, 34.5, 58.6, 58.8, 67.9, 73.0, 71.2, 79.6, 95.7, 80.9, 56.5], "largest_force_left_eV_per_A": 0.08}}, "top": {"r²SCAN+rVV10": {"a_b_c_A": [5.329, 5.042, 5.096], "volume_per_cation_site_A3": 34.23, "by_element": {"Mo": {"coordination": 4.9, "bond_A": 1.878, "bader_charge_e": 2.84}, "Zr": {"coordination": 6.1, "bond_A": 2.12, "bader_charge_e": 2.68}, "O": {"coordination": 2.8, "bond_A": 2.066, "bader_charge_e": -1.27}}, "mean_anion_shifts_from_fluorite_A": {"tetragonal_along_a": 0.387, "polar_along_c": -0.185, "antipolar_along_c": -0.246}}, "gap_eV": {"r²SCAN+rVV10": 1.54, "HSE06": 2.47}}}, "with the layers changing roles": {"motion": "The spacer layers turn polar as the polar ones turn into spacers. Halfway is the Pbcn structure, or the tetragonal one where the antipolar shift vanishes.", "barrier_meV_per_formula_unit": {"r²SCAN+rVV10": 43.2, "HSE06": 14.8}, "HSE06_along_the_band": {"about": "The r²SCAN+rVV10 top is image 8, where the start is 0. HSE06 was run on each inner image whose r²SCAN+rVV10 energy over the start is positive and exceeds 80% of HSE06's at that top, and its highest counts as its top. Its own path wasn't relaxed.", "energy_by_image_meV_per_formula_unit": {"2": 7.7, "3": 11.1, "4": 10.4, "5": 8.9, "6": 14.8, "7": 13.8, "8": 13.3, "9": 14.5, "10": 6.7, "11": 5.5, "the band's end": 8.2}}, "polarisation_uC_per_cm2": {"r²SCAN+rVV10": 40.4, "PBEsol": 41.8, "LDA": 50.4}, "steepest_slope_as_a_field_there_and_back_MV_per_cm": {"r²SCAN+rVV10": [9.6, 7.0]}, "reversed_state's_energy_meV_per_formula_unit": {"r²SCAN+rVV10": 7.9, "PBEsol": 5.2, "LDA": 5.0}, "no_field": "In PBEsol and LDA the band takes another way, or is too irregular for one.", "antipolar_shift_near_halfway_A": {"r²SCAN+rVV10": 0.28, "PBEsol": 0.28, "LDA": 0.09}, "r²SCAN+rVV10": {"anions'_mean_travel_against_the_cations_A": 0.455, "effective_charge_of_an_anion_over_that_travel_e": -1.89, "images": {"charge_switched_uC_per_cm2": [0.0, 6.7, 14.2, 21.8, 27.8, 32.0, 37.7, 43.2, 42.7, 55.4, 65.4, 73.4, 80.9], "energy_meV_per_formula_unit": [0.0, 7.8, 23.1, 35.5, 41.2, 43.0, 43.2, 43.1, 43.3, 33.9, 19.4, 11.9, 7.9], "largest_force_left_eV_per_A": 0.07}}, "top": {"r²SCAN+rVV10": {"a_b_c_A": [5.496, 5.022, 5.124], "volume_per_cation_site_A3": 35.36, "by_element": {"Mo": {"coordination": 4.5, "bond_A": 1.839, "bader_charge_e": 2.84}, "Zr": {"coordination": 5.6, "bond_A": 2.096, "bader_charge_e": 2.69}, "O": {"coordination": 2.5, "bond_A": 2.041, "bader_charge_e": -1.27}}, "mean_anion_shifts_from_fluorite_A": {"tetragonal_along_a": 0.464, "polar_along_c": -0.03, "antipolar_along_c": 0.291}}, "gap_eV": {"r²SCAN+rVV10": 2.73, "HSE06": 3.75}}}, "across the cation planes": {"motion": "The threefold oxygens go on through a plane of cations, by the Pbcm structure. That moves charge the opposite way to the other two routes.", "barrier_meV_per_formula_unit": {"r²SCAN+rVV10": 137.2, "r²SCAN": 151.5, "PBEsol": 134.2, "HSE06": 175.2}, "polarisation_uC_per_cm2": {"r²SCAN+rVV10": 82.7, "r²SCAN": 84.0, "PBEsol": 82.8}, "steepest_slope_as_a_field_there_and_back_MV_per_cm": {"r²SCAN+rVV10": [25.5, 21.4], "r²SCAN": [27.6, 20.7], "PBEsol": [25.0, 20.0]}, "reversed_state's_energy_meV_per_formula_unit": {"r²SCAN+rVV10": -5.7, "r²SCAN": -10.5, "PBEsol": -5.4}, "r²SCAN+rVV10": {"anions'_mean_travel_against_the_cations_A": 0.886, "effective_charge_of_an_anion_over_that_travel_e": -1.98, "images": {"charge_switched_uC_per_cm2": [0.0, 7.3, 14.4, 26.1, 36.7, 49.6, 64.9, 83.7, 102.9, 119.0, 131.9, 144.2, 152.6, 159.5, 165.5], "energy_meV_per_formula_unit": [0.0, 5.0, 19.0, 67.2, 86.2, 105.0, 127.0, 137.2, 131.3, 110.2, 69.3, 25.5, 6.5, -2.9, -5.7], "largest_force_left_eV_per_A": 0.06}}, "top": {"r²SCAN+rVV10": {"a_b_c_A": [5.275, 4.939, 5.063], "volume_per_cation_site_A3": 32.97, "by_element": {"Mo": {"coordination": 4.9, "bond_A": 1.891, "bader_charge_e": 2.81}, "Zr": {"coordination": 6.2, "bond_A": 2.127, "bader_charge_e": 2.67}, "O": {"coordination": 2.8, "bond_A": 2.069, "bader_charge_e": -1.26}}, "mean_anion_shifts_from_fluorite_A": {"tetragonal_along_a": 0.369, "polar_along_c": 0.654, "antipolar_along_c": 0.652}}, "gap_eV": {"r²SCAN+rVV10": 1.93, "HSE06": 2.86}}}}, "easiest_uniform_route": {"r²SCAN+rVV10": "with the layers changing roles", "HSE06": "with the layers changing roles"}, "lowest_free_path_found": {"search": "PET-MAD relaxed 14 paths, towards 3 reversed states. The one that was kept, by its r²SCAN+rVV10 top, began as the route with the layers changing roles, taken as a moving front. It has 1 high summit in PET-MAD, of which r²SCAN+rVV10 refined 1.", "barrier_meV_per_formula_unit": {"r²SCAN+rVV10": 14.9, "r²SCAN": 9.0, "PBEsol": 14.3, "LDA": 23.6}, "r²SCAN+rVV10": {"barrier_eV_per_cell": 0.48, "barrier_over_the_lowest_uniform_one": 0.34, "rows_of_oxygen_at_the_top": {"under a fifth of the way": 1, "on their way": 10, "over four fifths of the way": 5}}, "top": {"r²SCAN+rVV10": {"a_b_c_A": [5.348, 5.067, 5.091], "volume_per_cation_site_A3": 34.49, "by_element": {"Mo": {"coordination": 4.5, "bond_A": 1.839, "bader_charge_e": 2.84}, "Zr": {"coordination": 6.0, "bond_A": 2.118, "bader_charge_e": 2.69}, "O": {"coordination": 2.7, "bond_A": 2.06, "bader_charge_e": -1.27}}, "mean_anion_shifts_from_fluorite_A": {"tetragonal_along_a": 0.396, "polar_along_c": -0.117, "antipolar_along_c": 0.207}}, "gap_eV": {"r²SCAN+rVV10": 2.62, "HSE06": 3.62}}}, "changes": {"from": "ZrO2, stress-free", "the barrier to uniform reversal by the tetragonal structure, in meV per formula unit": {"r²SCAN+rVV10": 53.1, "r²SCAN": 51.7, "PBEsol": 46.9, "HSE06": 55.1, "methods_agree_on_the_sign": "yes"}, "the barrier to uniform reversal with the layers changing roles, in meV per formula unit": {"methods_agree_on_the_sign": "yes among these, but there is no value in r²SCAN, PBEsol and LDA", "note": "The other case's record lists a doubt on this."}, "the barrier to uniform reversal across the cation planes, in meV per formula unit": {"r²SCAN+rVV10": 8.1, "r²SCAN": 9.1, "PBEsol": -0.6, "HSE06": 11.4, "methods_agree_on_the_sign": "too close to tell among these, but there is no value in LDA"}, "the barrier on the lowest free path found, in meV per formula unit": {"r²SCAN+rVV10": -27.3, "r²SCAN": -31.8, "PBEsol": -27.3, "LDA": -14.7, "methods_agree_on_the_sign": "yes", "note": "The two paths lead to different reversed states, by different routes, which the methods can rank differently. The two paths differ in kind, as only one has its rows in step at its top."}, "the polarisation that reverses by the tetragonal structure, in μC/cm²": {"r²SCAN+rVV10": -12.5, "r²SCAN": -13.3, "PBEsol": -13.1, "LDA": -1.5, "methods_agree_on_the_sign": "yes"}, "the polarisation that reverses across the cation planes, in μC/cm²": {"r²SCAN+rVV10": 16.2, "r²SCAN": 16.2, "PBEsol": 16.6, "methods_agree_on_the_sign": "yes among these, but there is no value in LDA"}}, "r²SCAN+rVV10_structure_at_the_top_with_the_layers_changing_roles": {"cell_A": [[10.991, 0.0, 0.0], [0.0, 10.044, 0.0], [0.0, 0.0, 10.249]], "fractional_positions": {"Mo": "0.0708 0.9739 0.9936; 0.2170 0.5050 0.2600; 0.5312 0.5055 0.5129; 0.4631 0.7647 0.7890", "Zr": "0.0263 0.9945 0.5304; 0.9668 0.2348 0.2556; 0.9892 0.2446 0.7599; 0.0106 0.4900 0.0231; 0.0132 0.4951 0.5091; 0.9752 0.7590 0.2665; 0.9924 0.7452 0.7680; 0.2247 0.0086 0.2679; 0.2841 0.2490 0.0096; 0.2542 0.2489 0.5272; 0.2229 0.4918 0.7715; 0.2581 0.7642 0.5341; 0.5230 0.0318 0.0136; 0.5114 0.9761 0.5328; 0.4868 0.2569 0.2873; 0.4737 0.2455 0.7580; 0.5252 0.5088 0.0127; 0.4574 0.7630 0.2424; 0.7162 0.9960 0.2707; 0.7415 0.0062 0.7615; 0.7713 0.2433 0.0044; 0.7654 0.2490 0.5181; 0.7307 0.4963 0.2609; 0.7448 0.5029 0.7645; 0.7690 0.7611 0.0198; 0.7769 0.7552 0.5206", "O": "0.1712 0.1096 0.0996; 0.0702 0.1103 0.3645; 0.1436 0.1260 0.6168; 0.0734 0.1038 0.8723; 0.0779 0.3739 0.1692; 0.1682 0.3912 0.4055; 0.0891 0.3768 0.6519; 0.1551 0.3591 0.9085; 0.1634 0.5974 0.1255; 0.0690 0.6084 0.3570; 0.1742 0.6015 0.6090; 0.0812 0.6022 0.8680; 0.0698 0.9004 0.1689; 0.1597 0.8762 0.4104; 0.1043 0.8503 0.6506; 0.1793 0.8728 0.9336; 0.4222 0.1574 0.1246; 0.3186 0.1575 0.3581; 0.4139 0.1362 0.6010; 0.3685 0.1276 0.8837; 0.3192 0.3830 0.1846; 0.4251 0.3831 0.4406; 0.3273 0.3561 0.6771; 0.4075 0.3843 0.9115; 0.4202 0.6310 0.1047; 0.3051 0.6261 0.3472; 0.4288 0.6172 0.5824; 0.3430 0.6457 0.8134; 0.3340 0.8860 0.1781; 0.4071 0.8504 0.4254; 0.3669 0.8626 0.6687; 0.4444 0.8612 0.9265; 0.6615 0.1274 0.1236; 0.5621 0.0960 0.3680; 0.6568 0.1072 0.6140; 0.6046 0.1425 0.8697; 0.5747 0.3893 0.1647; 0.6549 0.3653 0.4004; 0.5853 0.3830 0.6512; 0.6695 0.3981 0.9108; 0.6695 0.6200 0.1148; 0.5688 0.6018 0.3669; 0.6772 0.5965 0.5963; 0.5806 0.6386 0.8489; 0.5791 0.8879 0.1592; 0.6586 0.8738 0.4255; 0.5929 0.8561 0.6832; 0.6850 0.9098 0.9251; 0.9116 0.1314 0.1023; 0.8169 0.1351 0.3621; 0.9043 0.1259 0.6152; 0.8404 0.1403 0.8533; 0.8336 0.3733 0.1513; 0.9053 0.3653 0.4095; 0.8406 0.3662 0.6601; 0.9111 0.3740 0.9008; 0.9178 0.6383 0.1126; 0.8253 0.6339 0.3664; 0.9187 0.6275 0.6220; 0.8315 0.6487 0.8625; 0.8242 0.8624 0.1766; 0.9104 0.8694 0.4175; 0.8532 0.8709 0.6682; 0.9385 0.8737 0.9259"}}, "notes_on_the_results": {"doubts": ["In r²SCAN, the reversed state of the route with the layers changing roles distorted past our own limits for counting it as that phase, or changed its variant. It ended 0.29 Å rms from the pure polar phase, with 4 atoms over 0.7 Å from its sites, and 36% of the way to the Pbcn phase.", "In PBEsol the band with the layers changing roles settled on another way than in r²SCAN+rVV10, so its top (44.9 meV per formula unit) isn't counted as this route's barrier.", "In LDA the band with the layers changing roles settled on another way than in r²SCAN+rVV10, so its top (48.7 meV per formula unit) isn't counted as this route's barrier.", "In r²SCAN+rVV10 the band with the layers changing roles turns sharply at its highest image, which thus wasn't climbing when the band ended. So that barrier is only that image's height, and may be no saddle's.", "In LDA, the reversed state of the route across the cation planes relaxed to a structure nearer to the tetragonal phase. It ended 0.35 Å rms from the pure tetragonal phase, with 1 atom over 0.7 Å from its sites, and 18% of the way to the monoclinic phase.", "The structure found as the free path's top lies no higher than an end of its path in HSE06 (3.9 meV per formula unit), so it's no top there, and isn't given as a barrier."]}, "run_times": ["tighter r²SCAN+rVV10 relaxations of the phases in our DFT code, 14 runs (94 atoms): 46 to 316 s each on 8 vCPUs (AMD EPYC, Intel Xeon).", "one route's r²SCAN+rVV10 relaxations and elastic bands in our DFT code, with starts and steps from PET-MAD, 4 runs (94 atoms): 1,021 to 2,725 s each on 8 vCPUs (AMD EPYC).", "a search for paths with PET-MAD, and its r²SCAN+rVV10 saddles in our DFT code, 2 runs (94 atoms): 1,005 to 1,728 s each on 16 vCPUs (AMD EPYC).", "r²SCAN+rVV10 single points in our DFT code, with a search for lower electronic states and Bader charges (94 atoms): 874 s on 16 vCPUs (AMD EPYC).", "the phases, bands and saddle relaxed again in r²SCAN, in our DFT code, with steps from PET-MAD (94 atoms): 1,905 s on 8 vCPUs (AMD EPYC).", "tighter r²SCAN relaxations of the phases in our DFT code (94 atoms): 410 s on 8 vCPUs (Intel Xeon).", "r²SCAN single points in our DFT code, with a search for lower electronic states (94 atoms): 341 s on 16 vCPUs (AMD EPYC).", "the phases, bands and saddle relaxed again in PBEsol, in our DFT code, with steps from PET-MAD (94 atoms): 2,209 s on 8 vCPUs (AMD EPYC).", "tighter PBEsol relaxations of the phases in our DFT code (94 atoms): 234 s on 8 vCPUs (AMD EPYC).", "PBEsol single points in our DFT code, with a search for lower electronic states (94 atoms): 94 s on 16 vCPUs (AMD EPYC).", "the phases, bands and saddle relaxed again in LDA, in our DFT code, with steps from PET-MAD (94 atoms): 2,843 s on 8 vCPUs (AMD EPYC).", "tighter LDA relaxations of the phases in our DFT code (94 atoms): 326 s on 8 vCPUs (Intel Xeon).", "LDA single points in our DFT code, with a search for lower electronic states (94 atoms): 77 s on 16 vCPUs (AMD EPYC).", "HSE06 single points in our DFT code, with a search for lower electronic states (94 atoms): 68 s on one H200.", "r²SCAN+rVV10 single points in our DFT code, with a search for lower electronic states and Berry phases (94 atoms): 826 s on 16 vCPUs (AMD EPYC).", "r²SCAN single points in our DFT code, with a search for lower electronic states and Berry phases (94 atoms): 944 s on 16 vCPUs (AMD EPYC).", "PBEsol single points in our DFT code, with a search for lower electronic states and Berry phases (94 atoms): 395 s on 16 vCPUs (AMD EPYC).", "LDA single points in our DFT code, with a search for lower electronic states and Berry phases (94 atoms): 197 s on 16 vCPUs (AMD EPYC).", "r²SCAN+rVV10 single points in our DFT code, with a search for lower electronic states, 2 runs (94 atoms): 111 to 133 s each on 16 vCPUs (AMD EPYC).", "HSE06 single points in our DFT code, with a search for lower electronic states, 2 runs (94 atoms): 12 to 78 s each on one H100."]}